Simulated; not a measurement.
{"formula": "Mg3RuRh2Ga3", "space_group": "P-62m", "property": "Bader charges", "method": {"name": "r²SCAN, with Bader's analysis of the density", "program": "our DFT code", "known_error": "In our tests on over 100 crystals, our DFT code's and VASP's mean charges of an element differed by 0.01 e in the median, and by about 0.3 e at most, in perchlorates, where our DFT code's match a calculation with all the electrons."}, "notes": ["A Bader charge is not an oxidation state: in a salt it's usually smaller, and in an alloy it also counts how the atoms share the space.", "Our own script averages the atoms' charges, and gives any maximum of the density on a bond between two like atoms of a non-metal or metalloid to those atoms.", "Electrons between the atoms, as in an electride, count as an atom's unless the density has a maximum there."], "structure": {"cell": {"a": 7.224, "c": 3.084}, "sites": [["Mg", "3f", 0.3845, 0, 0], ["Ru", "1a", 0, 0, 0], ["Rh", "2d", "1/3", "2/3", 0.5], ["Ga", "3g", 0.7164, 0, 0.5]], "relaxed_in": "r²SCAN", "starting_structure": "a calculated one from the Alexandria database"}, "values": {"mean_charges_e": {"Mg": 1.59, "Ru": -1.2, "Rh": -1.7, "Ga": -0.06}, "mean_basin_volumes_Å3": {"Mg": 5.6, "Ru": 21.5, "Rh": 25.4, "Ga": 16.8}}, "ground_state": {"method": "r²SCAN", "program": "our DFT code", "energy_above_hull_meV_per_atom": 72, "magnetic_order": "none"}, "run_times": {"this_property": ["Our DFT code, r²SCAN single point with Bader charges (9 atoms, 784 k-points): 31 s on 4 vCPUs (AMD EPYC)."]}}